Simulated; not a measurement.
{"formula": "Sc2RuGe2", "space_group": "P4/mbm", "property": "plasma frequency and Fermi velocity", "method": {"name": "r²SCAN", "program": "The DFT code and BoltzTraP2 26.3.1", "known_error": "In our tests on 28 metals, its plasma frequencies missed the measured ones by 13% in the median and were mostly too high, most of all in the magnets Fe and FeSn, at 1.7 and 2.6 times the measured."}, "notes": ["BoltzTraP2 interpolated the bands from 768 irreducible k-points. The sums over the Fermi surface are at 300 K, without spin–orbit coupling. The plasma frequency is Drude's, unscreened. All electrons are taken to have one mean free path λ, which isn't calculated. Correlations that make electrons heavier are left out."], "caution": "The crystal's structure or ground state is in some doubt; see the notes after the results.", "values": {"plasma_frequency_eV": 3.25, "rms_fermi_velocity_1e5_m_per_s": 4.17, "resistivity_times_mean_free_path_1e-16_ohm_m2": 20.1, "lowest_plasma_frequency_eV": 2.25, "highest_plasma_frequency_eV": 4.65, "resistivity_times_mean_free_path_along_best_axis_1e-16_ohm_m2": 10.6, "resistivity_times_mean_free_path_along_worst_axis_1e-16_ohm_m2": 36.7}, "structure": {"cell": {"a": 6.567, "c": 3.997}, "sites": [["Sc", "4g", 0.1729, 0.6729, 0], ["Ru", "2b", 0, 0, 0.5], ["Ge", "4h", 0.3651, 0.8651, 0.5]], "relaxed_in": "r²SCAN", "starting_structure": "a calculated one from the Alexandria database"}, "ground_state": {"method": "r²SCAN", "program": "dft", "energy_above_hull_meV_per_atom": 20, "magnetic_order": "none"}, "notes_on_the_results": {"notes": ["The plasma frequency is 2.25 eV in the ab plane and 4.65 along c, with a root mean square of 3.25. On their own k-mesh, these sums have 0.40 states per eV and atom at the Fermi level.", "The resistivity times λ is 36.7 × 10⁻¹⁶ Ω m² in the ab plane and 10.6 along c, with a harmonic mean of 20.1.", "The remaining notes are on the crystal's structure and ground state.", "Learned potentials relaxed some other structures of this formula and put them higher, and DFT didn't calculate them, so one may still be lower."]}, "run_times": {"this_property": ["r²SCAN single point with band energies (10 atoms, 250 k-points, bands at 54 k-points): 18 s on 4 vCPUs (AMD EPYC).", "r²SCAN single point with band energies, 6 runs (10 atoms, 250 k-points): from 8 s (bands at 130 k-points) to 18 s (bands at 768 k-points) on 16 vCPUs (AMD EPYC), summing to 78 s.", "BoltzTraP2, band interpolation and Boltzmann transport, 4 runs (10 atoms, 8 bands): from 2 s (54 irreducible k-points) to 9 s (768 irreducible k-points) on 4 vCPUs (AMD EPYC), summing to 17 s.", "Together these used 23 vCPU-minutes."]}}